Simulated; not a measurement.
{"formula": "Ba3Au4In2Ga2", "space_group": "P-3m1", "property": "magnetic moments under pressure", "method": {"name": "r²SCAN, from cells of slightly less and more volume with the shape and atoms relaxed, at 0 K", "program": "dft", "known_error": "In our tests of r²SCAN on three strongly magnetic metals, the net moment's fall with pressure was within 12% of the measured one in two of them, but three times too small in YFe₂, and in 29 crystals whose d ln m/d ln V was 1 or more, another meta-GGA found no magnetic order in half, and typically differed by a factor of two in the rest."}, "notes": ["The values leave out spin–orbit coupling."], "caution": "Some of these results are doubtful; see the notes after them.", "values": {"log_moment_slope_with_log_volume": 1.98, "hydrostatic_bulk_modulus_GPa": 44.4}, "structure": {"cell": {"a": 4.674, "c": 16.693}, "sites": [["Ba", "1a", 0, 0, 0], ["Ba", "2c", 0, 0, 0.2723], ["Au", "2d", "1/3", "2/3", 0.1357], ["Au", "2d", "1/3", "2/3", 0.6035], ["In", "2d", "1/3", "2/3", 0.4366], ["Ga", "2d", "1/3", "2/3", 0.8623]], "relaxed_in": "r²SCAN", "starting_structure": "a calculated one from the Alexandria database"}, "ground_state": {"method": "r²SCAN", "program": "dft", "energy_above_hull_meV_per_atom": 103, "magnetic_order": "antiferromagnetic"}, "notes_on_the_results": {"notes": ["With 2% less and more volume (steps of 0.02 in ln V), and the shape and atoms relaxed, in the same magnetic order, the pressure changes by +0.93 and −0.85 GPa, which is a bulk modulus of 44.4 GPa. Each 1% of volume changes a by 0.19% and c by 0.62%.", "The integral of the spin density's size, which is 0.10 μB per atom, changes by −3.61% when squeezed and by +4.31% when stretched, so d ln m/d ln V is 1.98.", "Its elastic constants didn't settle whether the structure is mechanically stable, and these results are for it with its symmetry kept.", "The remaining notes are on the crystal's structure and ground state.", "Only some starts reach its moments, and DFT often gives such a metal moments that the real one lacks, so this one's may not be real."]}, "run_times": {"this_property": ["r²SCAN relaxation in a fixed cell, 7 runs (11 atoms, 324 k-points, spin-polarised): from 25 s (2 steps) to 2.6 min (4 steps) on 16 vCPUs, summing to 8.6 min."]}}